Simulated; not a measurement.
{"guest": "N", "face": "PtSi(011)", "about": "N in place of Si, from the face inwards. That bears on whether it gathers at the face of a growing film of PtSi, or is buried in it. The face was cut from the crystal with a = 5.66, b = 3.63, c = 5.97 Å, with Si outermost.", "method": "Plane-wave PAW DFT in VASP 6.6.1, with its usual datasets at 450 eV. rev-vdW-DF2 made the structures, from the proposals of the learned potential PET-MAD. RPBE, BEEF-vdW and r²SCAN+rVV10 are single points on those, with all lengths scaled to each one's own lattice. The face is an ideal one, in a small cell with no other defect, and energies are electronic unless they say otherwise. The slab is Pt32Si32, 11.3 Å thick with its lowest 20 atoms held, in a cell of 0.79 nm² by 24.9 Å. Its k-mesh is 3×3 for structures and 4×4 shifted for energies, which are extrapolated from a Gaussian smearing of 0.2 eV, and have a dipole correction. The slab's runs have no spin, and each state was tested for a magnet from one start in rev-vdW-DF2. As the clean slab relaxed, an atom moved by 0.34 Å from the ideal cut. Against rev-vdW-DF2's, lengths are +0.7% in RPBE, +0.5% in BEEF-vdW, -0.5% in r²SCAN+rVV10. The guest is counted from NH3 less 3/2 H2, in the gas, and the atom that it replaces from solid Si, which needn't be in equilibrium with this compound.", "search": "One Si atom was replaced in each of 4 of its planes. At each site, PET-MAD relaxed 32 starts up to 1.5 Å off the site, and DFT the lowest one or two that stayed within 2.4 Å of it and left the other atoms on theirs. Any structure in which whole planes of the film had slid was set aside, even if lower, since these values are for the unfaulted film. The guest may be lower between the atoms, on top of the face, or where a neighbour has filled the site, none of which is sought here, and nor is any barrier.", "known_errors": ["Our check against measurements, mostly quoted ones, had only lone atoms in pure metals, with no halogen and only two on a lattice site. It added the interstitials' zero-point energies. For the deepest H's energy against the enthalpy of solution in the bulk, in 14 cases (H), rev-vdW-DF2 was off by a mean 0.11 eV (24% of their mean size), and by 21% in the changes between them, which met our mark. The first figure is 42% in RPBE, 52% in BEEF-vdW and 23% in r²SCAN+rVV10. For the face's state against the deepest, beside the enthalpy of segregation, in 15 cases (C, S, Si and H), rev-vdW-DF2 was off by a mean 0.29 eV (23% of their mean size), and by 56% in the changes between them, which missed our mark. The first figure is 25% in RPBE, 25% in BEEF-vdW and 30% in r²SCAN+rVV10. Those on a lattice site were off by 0.70 eV (50%) and 0.75 eV (79%), against measurements that we had marked beforehand as weak.", "In random samples, the differences between a case's states and tops moved by a mean 0.01 eV (1% of their mean size) and at most 0.10 eV, in 174 cases, with two more k-points each way in rev-vdW-DF2. Lone atoms' formation energies then moved by a mean 0.01 eV (1% of their mean size) and at most 0.14 eV, in 171 cases. The Bader charges' grid wasn't tested.", "Our DFT code, a second code with its own datasets, differed on the energies between states and tops by a mean 0.02 eV (1% of their mean size) and at most 0.14 eV, in 122 cases, and in r²SCAN+rVV10 by a mean 0.02 eV (1% of their mean size) and at most 0.15 eV, in 122 cases. It didn't repeat the formation energies.", "On lattice sites, a larger slab moved those differences in rev-vdW-DF2 by a mean 0.11 eV (13% of their mean size) and at most 0.53 eV, in 18 cases, and the formation energies by a mean 0.09 eV (5% of their mean size) and at most 0.59 eV, in 20 cases.", "Between the atoms, a larger slab moved those differences in rev-vdW-DF2 by a mean 0.08 eV (4% of their mean size) and at most 0.37 eV, in 9 cases, and the formation energies by a mean 0.05 eV (4% of their mean size) and at most 0.20 eV, in 9 cases.", "With three times the starts, on the same potential, 1 of 119 states and 1 of 15 tops were new or over 0.05 eV lower."], "sites": [{"site_under_the_outermost_atoms_Å": 0.0, "the_guest_lies": "beside or over the vacancy, rather than in it", "formation_energy_eV": {"rev-vdW-DF2": 2.91, "RPBE": 2.97, "BEEF-vdW": 2.71, "r²SCAN+rVV10": 3.01, "range": "0.30 eV, 10% of their mean size", "signs": "agree"}, "energy_over_that_at_5.1_Å_eV": {"rev-vdW-DF2": -0.49, "RPBE": -0.6, "BEEF-vdW": -0.43, "r²SCAN+rVV10": -0.46, "range": "0.17 eV, 34% of their mean size", "signs": "agree"}, "in_rev-vdW-DF2": {"move_off_the_site_Å": 2.17, "height_over_the_clean_face's_outermost_atoms_Å": 0.49, "nearest_neighbours_Å": {"Si": [1.7], "Pt": [2.12]}, "bader_charge_e": -1.26, "largest_move_of_a_film_atom_Å": 0.29, "it_and_its_neighbours_Å": "N 0.00 0.00 0.49; Si -1.23 1.08 0.00; Pt -0.15 -1.10 -1.32"}}, {"site_under_the_outermost_atoms_Å": 1.9, "the_guest_lies": "beside or over the vacancy, rather than in it", "formation_energy_eV": {"rev-vdW-DF2": 3.41, "RPBE": 3.55, "BEEF-vdW": 3.24, "r²SCAN+rVV10": 3.54, "range": "0.31 eV, 9% of their mean size", "signs": "agree"}, "energy_over_that_at_5.1_Å_eV": {"rev-vdW-DF2": 0.02, "RPBE": -0.01, "BEEF-vdW": 0.1, "r²SCAN+rVV10": 0.07, "range": "0.11 eV, of values near zero", "signs": "too near zero to tell"}, "in_rev-vdW-DF2": {"move_off_the_site_Å": 2.15, "height_over_the_clean_face's_outermost_atoms_Å": 0.05, "nearest_neighbours_Å": {"Si": [1.72], "Pt": [2.06, 2.14]}, "bader_charge_e": -1.26, "largest_move_of_a_film_atom_Å": 0.72, "it_and_its_neighbours_Å": "N 0.00 0.00 0.05; Si -1.61 -0.43 -0.39; Pt 1.43 1.20 -0.82; Pt 0.38 -1.49 -1.44"}}, {"site_under_the_outermost_atoms_Å": 3.1, "the_guest_lies": "beside or over the vacancy, rather than in it", "formation_energy_eV": {"rev-vdW-DF2": 3.43, "RPBE": 3.45, "BEEF-vdW": 3.16, "r²SCAN+rVV10": 3.49, "range": "0.33 eV, 10% of their mean size", "signs": "agree"}, "energy_over_that_at_5.1_Å_eV": {"rev-vdW-DF2": 0.03, "RPBE": -0.12, "BEEF-vdW": 0.01, "r²SCAN+rVV10": 0.02, "range": "0.15 eV, of values near zero", "signs": "too near zero to tell"}, "in_rev-vdW-DF2": {"move_off_the_site_Å": 2.16, "height_over_the_clean_face's_outermost_atoms_Å": -3.06, "nearest_neighbours_Å": {"Si": [1.74, 1.8], "Pt": [2.08, 2.1]}, "bader_charge_e": -1.69, "largest_move_of_a_film_atom_Å": 1.34, "it_and_its_neighbours_Å": "N 0.00 0.00 -3.06; Si -1.33 1.10 -2.79; Si 0.48 -0.13 -1.33; Pt 1.51 0.77 -4.27; Pt -1.15 -1.45 -4.04"}}, {"site_under_the_outermost_atoms_Å": 5.1, "the_guest_lies": "beside or over the vacancy, rather than in it", "formation_energy_eV": {"rev-vdW-DF2": 3.4, "RPBE": 3.57, "BEEF-vdW": 3.14, "r²SCAN+rVV10": 3.47, "range": "0.43 eV, 13% of their mean size", "signs": "agree"}, "in_rev-vdW-DF2": {"move_off_the_site_Å": 2.24, "height_over_the_clean_face's_outermost_atoms_Å": -3.05, "nearest_neighbours_Å": {"Si": [1.74, 1.78], "Pt": [2.06]}, "bader_charge_e": -1.71, "largest_move_of_a_film_atom_Å": 0.51, "it_and_its_neighbours_Å": "N 0.00 0.00 -3.05; Si 0.13 -0.65 -1.44; Si 0.04 1.78 -3.01; Pt 1.35 -0.22 -4.60"}}], "doubts": ["Some of these results are doubtful; see the notes after them."], "notes_on_the_results": {"doubts": ["The state at 1.9 Å isn't the lowest that was found. A structure with one of the film's atoms moved by over 1.5 Å lies 0.90 eV lower, in rev-vdW-DF2 on the structures' mesh, and such structures weren't sought for themselves.", "The state at 3.1 Å has one of the film's atoms 1.3 Å off its site, so its energy includes that rearrangement.", "The state at 3.1 Å isn't the lowest that was found. A structure with the guest over 2.4 Å from the site lies 0.32 eV lower, in rev-vdW-DF2 on the structures' mesh, and such structures weren't sought for themselves.", "The state at 5.1 Å has a whole plane of the film shifted sideways by 0.3 Å, so its energy may depend on the slab's size."]}, "run_times": ["rev-vdW-DF2 single points on a crystal at several volumes in VASP, 2 runs (2 to 8 atoms): 395 to 790 s each on 16 vCPUs (AMD EPYC).", "RPBE single points on a crystal at several volumes in VASP, 2 runs (2 to 8 atoms): 23 to 208 s each on 16 vCPUs (AMD EPYC).", "BEEF-vdW single points on a crystal at several volumes in VASP, 2 runs (2 to 8 atoms): 395 to 862 s each on 16 vCPUs (AMD EPYC).", "r²SCAN+rVV10 single points on a crystal at several volumes in VASP, 2 runs (2 to 8 atoms): 367 to 845 s each on 16 vCPUs (AMD EPYC).", "a search with the learned potential PET-MAD, 5 runs (64 atoms): 54 to 98 s each on 16 vCPUs (AMD EPYC, Intel Xeon).", "rev-vdW-DF2 relaxation of a slab in VASP, with the learned potential PET-MAD choosing the steps, 11 runs (64 atoms): 722 to 4,734 s each on 16 vCPUs (AMD EPYC, Intel Xeon).", "rev-vdW-DF2 single point on a slab in VASP, with Bader's charges by critic2, 6 runs (64 atoms): 289 to 542 s each on 16 vCPUs (AMD EPYC, Intel Xeon).", "RPBE, BEEF-vdW and r²SCAN+rVV10 single points on a slab in VASP, 5 runs (64 atoms): 1,931 to 3,636 s each on 16 vCPUs (AMD EPYC, Intel Xeon).", "rev-vdW-DF2 test for spin in VASP, 5 runs (64 atoms): 1,245 to 7,181 s each on 16 vCPUs (AMD EPYC, Intel Xeon).", "rev-vdW-DF2 relaxation of a molecule, and its single points in four functionals, in VASP, 2 runs (2 to 4 atoms): 132 to 197 s each on 16 vCPUs (AMD EPYC, Intel Xeon)."]}